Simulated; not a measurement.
{"title": "Electromigration barriers: the Pd adatom on reconstructed PdSi(001)", "crystal": {"formula": "PdSi", "structure": "MnP type", "space group": "Pnma (62)", "r²SCAN conventional cell's edges in Å, and its angles": [5.583, 3.45, 6.13, 90.0, 90.0, 90.0]}, "face": "A bare cut that is reconstructed in two of its own cells, with periods of 6.9 and 5.6 Å, at 0° and 90° to [010]. That is the lowest such form that was found, 0.19 J/m² under the relaxed ideal cut in r²SCAN, without spin. The learned potentials PET-MAD and PET-OMat, and our earlier runs of defects on this face, proposed such forms, and DFT relaxed the likely ones. A wider reconstruction, or another cut or composition, may be lower still. It has Si outermost. The face was chosen before that search, among relaxed ideal cuts. Of this plane's 4 cuts this was the lowest in r²SCAN, at the exact composition. Those cuts are all between whole layers. A face with only part of its top layer wasn't among them, and can be lower.", "method": "Plane-wave PAW DFT, in a periodic slab of 208 atoms, 9.4 Å thick, with its lowest layers held, about 15 Å of vacuum and a dipole correction, at the perfect crystal's lattice at 0 K, with no spin–orbit coupling or zero-point energy. The learned potential PET-MAD proposed the starting structures, and gives none of the values. Structures and vibrations are r²SCAN's, without spin, with 0.25 eV of Gaussian smearing and k-points about 0.18 Å⁻¹ apart. Energies are single points on an interpolated mesh that is twice as fine, extrapolated from 0.15 eV of smearing to none, each with a search for lower electronic and magnetic states at 0.28 Å⁻¹. PBEsol and RPBE take those structures, scaled to their own volumes of the crystal. The smooth cutoff's middle is 390 eV in r²SCAN and 360 eV in the others. In our usual cell, of 104 sites, the defect came too near its own image, so the whole search was repeated in this wider one. Forms or routes that had seemed lower in a narrower cell were then tried in this one by DFT, where they fitted. The runs below include every cell's, and our tests of size began from the usual cells. The chemical potentials come from a bulk cell of 96 sites. The vibrations of form 2, form 3, form 4, form 5, the saddle of hop 8, the saddle of hop 10, the saddle of hop 11, the saddle of hop 12, the saddle of hop 13, the saddle of hop 14, the saddle of hop 16 and the saddle of hop 20 were run separately, in 664 minutes on an H100, and aren't among its listed runs.", "lab_check": "This method missed its lab check. The main method differed from 11 measured barriers of a metal's own adatom, on faces of Al, Cu, Ir, Rh and W, by 22% on average (9 too high), and gave no value for 1 more. Our limit for passing is 20%. Vacancies, formation energies and compounds' faces are unchecked.", "our_tests": "In r²SCAN, on pure metals, larger slabs moved 47 defects' easiest barriers on average by 5% of their mean size (0.29 eV at most, and 8 by over 10%), their formation energies by 10% (0.22 eV, and 22), and 39 activation energies by 4% (0.28 eV, and 7). Denser k-points moved barriers and activation energies by under 1% on average, and δD's prefactor by up to twofold. Compounds' faces weren't tested so. A search can miss a lower form or route. ", "about": "As this defect travels it carries 1 Pd atom with it. A migration barrier is the highest saddle of the lowest route found on which the defect advances without end, over the lowest form that has the same atoms, which needn't lie on that route. How much it carries depends on its number too, so the activation energy adds its formation energy, with atoms taken from or given to the bulk. That is an effective energy at 300 °C, with the chemical potentials that the bulk's single defects set at the exact composition. δD is its number per area in equilibrium, with its vibrations' entropy, times its diffusion coefficient and an atom's volume, on a terrace with no steps or thermal expansion. Neither δD nor the activation energy is given where it forms for under 0.15 eV in this slab, since a face with so cheap a defect wouldn't stay in this form. Rates are from classical harmonic transition-state theory, with the forms in equilibrium with each other, and are poor for barriers under about 0.15 eV. All methods use r²SCAN's vibrations of all the free atoms, in which any mode under 0.7 THz counts as that, but for a saddle's unstable one. Diffusion is that of a walk on the listed hops. A hop with no prefactor of its own takes that of r²SCAN's limiting one, and a form with no vibrations of its own takes the entropy of r²SCAN's lowest. The walk's count of parallel paths can be threefold off. The temperatures stand for a working chip, an accelerated test and the hottest step in making its wiring, at zero pressure. The current's force isn't calculated here. Lengths are in Å, volumes in Å³, charges in e and moments in μB. Bader charges are rough, and are left out where the program found their basins unstable.", "search": {"about": "The potential tried the extra atom's hops, alone and in exchange with a neighbour. The defect could have at most two further misplaced atoms or empty sites, within about 5 Å, and no deeper than 1.6 Å, not counting any rise of the reconstruction. That width left out its displaced neighbours. It sought no saddle over 7 eV. r²SCAN screened the likely hops by single points, and refined the lowest routes by climbing-image elastic bands.", "on the potential": {"forms": 45, "elastic bands": 1330}, "in r²SCAN": {"single points": 67, "relaxations": 31, "elastic bands": 31}}, "supercell": [[13.8002, -11.1664, 0.0], [13.8002, 11.1664, 0.0], [0.0, 0.0, 24.0]], "top layers of the clean face, in r²SCAN": {"Si": {"mean Bader charge": 0.26}}, "forms, with energies over each method's lowest": [{"form": 1, "energy, eV": {"r²SCAN": 0.0, "PBEsol": 0.13, "RPBE": 0.04}, "in r²SCAN": {"parts": [{"part": "Pd adatom", "height over the top": -0.24, "straight beneath": "no atom", "neighbours": {"Si": "1 at 2.25, 1 at 2.40, 1 at 2.51", "Pd": "1 at 2.81, 1 at 2.86"}, "Bader charge": -0.63}], "other atoms far off any site, with that distance": [["Si", 1.63], ["Si", 1.51], ["Si", 0.9], ["Si", 0.84], ["Si", 0.8]], "structure": {"elements, in order": "Si48Pd48Si64Pd49", "positions": [[14.6627, -6.5655, 6.5], [18.1128, -6.5655, 6.5], [14.6627, -9.3571, 8.6793], [4.3126, 1.8093, 8.6793], [16.3877, -7.3925, 9.5653], [6.0376, 3.7739, 9.5653], [7.7626, -0.9823, 6.5], [11.2127, -0.9823, 6.5], [7.7626, -3.7739, 8.6793], [11.2127, -3.7739, 8.6793], [9.4876, -1.8093, 9.5653], [12.9377, -1.8093, 9.5653], [7.7626, 4.6009, 6.5], [11.2127, 4.6009, 6.5], [7.7626, 1.8093, 8.6793], [11.2127, 1.8093, 8.6793], [9.4876, 3.7739, 9.5653], [12.9377, 3.7739, 9.5653], [21.5627, -0.9823, 6.5], [25.0128, -0.9823, 6.5], [21.5627, -3.7739, 8.6793], [11.2127, 7.3925, 8.6793], [23.2877, -1.8093, 9.5653], [12.9377, 9.3571, 9.5653], [14.6627, -0.9823, 6.5], [18.1128, -0.9823, 6.5], [14.6627, -3.7739, 8.6793], [18.1128, -3.7739, 8.6793], [16.3877, -1.8093, 9.5653], [19.8378, -1.8093, 9.5653], [14.6627, 4.6009, 6.5], [18.1128, 4.6009, 6.5], [14.6627, 1.8093, 8.6793], [18.1128, 1.8093, 8.6793], [16.3877, 3.7739, 9.5653], [19.8378, 3.7739, 9.5653], [14.6627, 10.1841, 6.5], [4.3126, -0.9823, 6.5], [14.6627, 7.3925, 8.6793], [18.1128, 7.3925, 8.6793], [2.5875, -1.8093, 9.5653], [6.0376, -1.8093, 9.5653], [21.5627, 4.6009, 6.5], [11.2127, -6.5655, 6.5], [21.5627, 1.8093, 8.6793], [25.0128, 1.8093, 8.6793], [9.4876, -7.3925, 9.5653], [12.9377, -7.3925, 9.5653], [16.3877, -8.3583, 7.2284], [6.0376, 2.8081, 7.2284], [2.5875, 0.0165, 7.9509], [6.0376, 0.0165, 7.9509], [0.8625, -0.0165, 10.2937], [4.3126, -0.0165, 10.2937], [9.4876, -2.7751, 7.2284], [12.9377, -2.7751, 7.2284], [9.4876, -5.5667, 7.9509], [12.9377, -5.5667, 7.9509], [7.7626, -5.5997, 10.2937], [11.2127, -5.5997, 10.2937], [9.4876, 2.8081, 7.2284], [12.9377, 2.8081, 7.2284], [9.4876, 0.0165, 7.9509], [12.9377, 0.0165, 7.9509], [7.7626, -0.0165, 10.2937], [11.2127, -0.0165, 10.2937], [23.2877, -2.7751, 7.2284], [12.9377, 8.3913, 7.2284], [9.4876, 5.5997, 7.9509], [12.9377, 5.5997, 7.9509], [7.7626, 5.5667, 10.2937], [11.2127, 5.5667, 10.2937], [16.3877, -2.7751, 7.2284], [19.8378, -2.7751, 7.2284], [16.3877, -5.5667, 7.9509], [19.8378, -5.5667, 7.9509], [14.6627, -5.5997, 10.2937], [18.1128, -5.5997, 10.2937], [16.3877, 2.8081, 7.2284], [19.8378, 2.8081, 7.2284], [16.3877, 0.0165, 7.9509], [19.8378, 0.0165, 7.9509], [14.6627, -0.0165, 10.2937], [18.1128, -0.0165, 10.2937], [16.3877, 8.3913, 7.2284], [6.0376, -2.7751, 7.2284], [16.3877, 5.5997, 7.9509], [19.8378, 5.5997, 7.9509], [14.6627, 5.5667, 10.2937], [18.1128, 5.5667, 10.2937], [23.2877, 2.8081, 7.2284], [12.9377, -8.3583, 7.2284], [23.2877, 0.0165, 7.9509], [26.7378, 0.0165, 7.9509], [21.5627, -0.0165, 10.2937], [25.0128, -0.0165, 10.2937], [2.5867, 0.9626, 11.7976], [6.0336, 0.9511, 11.745], [14.6827, -6.4823, 12.7075], [18.0613, -6.6829, 12.5734], [1.0713, 0.094, 15.6327], [4.3962, 1.7162, 14.7601], [15.1932, -7.7432, 15.5115], [7.6577, 1.8888, 14.9801], [9.4884, -4.5991, 11.7625], [12.9362, -4.5825, 11.6868], [7.7364, -0.9683, 12.5685], [11.1437, -1.0411, 12.7131], [7.9755, -5.3617, 15.5249], [11.1369, -3.7645, 14.6664], [7.7178, -1.8034, 15.0393], [13.1266, -3.7764, 15.8828], [9.4813, 0.9711, 11.7777], [12.9255, 0.9503, 11.7414], [7.7745, 4.6301, 12.7518], [11.1714, 4.4693, 12.6652], [7.5604, 0.0545, 16.3731], [11.1797, 1.7072, 14.6589], [6.2742, 3.6449, 15.7851], [13.132, 1.7454, 15.9381], [9.4652, 6.5584, 11.8222], [12.9286, 6.5223, 11.7537], [21.6502, -0.9302, 12.7039], [25.0579, -1.1189, 12.6554], [7.7466, 5.4754, 15.6195], [11.146, 7.3469, 14.7202], [21.4455, -1.9802, 15.0858], [13.146, 7.3558, 15.9019], [16.3712, -4.5723, 11.7777], [19.8507, -4.6278, 11.7504], [14.7438, -0.9518, 12.6772], [18.1469, -1.1167, 12.6594], [14.5649, -5.551, 15.2565], [18.1006, -3.739, 14.7985], [14.5151, -2.0527, 15.0571], [20.1672, -3.7822, 15.8655], [16.3748, 0.9925, 11.7887], [19.8354, 0.9527, 11.7433], [14.7088, 4.6494, 12.7094], [18.1266, 4.4607, 12.6617], [14.8254, 0.1155, 15.6667], [18.0636, 1.8482, 14.6973], [14.479, 3.4895, 15.0955], [20.0053, 1.8044, 15.9544], [16.3746, 6.5743, 11.7971], [6.0353, -4.6253, 11.7467], [14.7355, 10.2073, 12.6931], [4.4003, -1.1128, 12.672], [14.7946, 5.6869, 15.5888], [18.1081, 7.4316, 14.7371], [14.5179, 9.0934, 15.0749], [6.3805, -3.6378, 15.7955], [23.2775, 0.9797, 11.8122], [12.9616, -10.1456, 11.7797], [21.6155, 4.6565, 12.6846], [11.2624, -7.3744, 13.2367], [21.727, 0.2326, 15.5739], [25.1316, 1.8363, 14.7965], [21.2486, 3.6218, 15.1556], [13.3958, -9.2964, 15.9512], [14.6759, -8.3959, 10.9698], [4.2887, 2.7358, 10.981], [16.3248, -8.3306, 13.3286], [6.1295, 2.8047, 13.2335], [2.8681, 0.0343, 14.0457], [6.039, 0.0412, 14.0894], [7.7957, -2.8376, 10.9784], [11.1889, -2.8178, 11.0167], [9.3911, -2.7138, 13.396], [12.9719, -2.7499, 13.2864], [9.7797, -5.5806, 13.9484], [12.6243, -5.5641, 13.8553], [7.7946, 2.7788, 10.973], [11.1927, 2.7516, 10.9972], [9.3868, 2.7679, 13.4138], [12.9748, 2.7926, 13.2857], [9.4255, 0.0368, 14.0833], [12.8815, 0.0082, 13.987], [21.5957, -2.8144, 10.9973], [11.1872, 8.3257, 11.0129], [23.1938, -2.7296, 13.4517], [12.9822, 8.3657, 13.3004], [9.6206, 5.5885, 14.0855], [12.7967, 5.5691, 14.0081], [14.687, -2.8161, 11.0044], [18.1014, -2.8372, 11.0081], [16.3211, -2.7149, 13.4529], [19.9186, -2.7832, 13.3015], [16.6104, -5.4672, 14.0425], [19.6009, -5.615, 13.9925], [14.683, 2.7703, 10.9945], [18.0852, 2.7425, 11.0132], [16.2609, 2.864, 13.4373], [19.9134, 2.8102, 13.2858], [16.626, 0.0728, 14.0376], [19.7409, 0.0339, 14.0074], [14.6834, 8.3456, 10.9993], [4.294, -2.8353, 11.0115], [16.3023, 8.4368, 13.4418], [6.1436, -2.7657, 13.2824], [16.6411, 5.6653, 14.0531], [19.7252, 5.6138, 14.0123], [21.5764, 2.7606, 10.977], [11.181, -8.4228, 11.0316], [22.948, 2.777, 13.5315], [13.4283, -8.4318, 13.516], [23.6161, 0.0845, 14.0896], [26.6705, 0.0049, 14.0017], [3.8773, 3.6967, 15.6963]]}}}, {"form": 2, "energy, eV": {"r²SCAN": 0.02, "PBEsol": 0.0, "RPBE": 0.03}, "in r²SCAN": {"parts": [{"part": "Si vacancy", "site's depth under the top": 0.0}, {"part": "Si adatom", "height over the top": -0.95, "straight beneath": "no atom", "neighbours": {"Pd": "1 at 2.46, 1 at 2.49, 1 at 2.51, 1 at 2.59, 1 at 2.62", "Si": "1 at 2.49, 1 at 2.63"}}, {"part": "Pd adatom", "height over the top": 0.02, "straight beneath": "no atom", "neighbours": {"Si": "1 at 2.35, 1 at 2.38, 1 at 2.42, 1 at 2.46", "Pd": "1 at 2.73, 1 at 2.84"}}], "dumbbell": "Si and Pd share Si's site, 2.46 Å apart. Pd and Si share Si's site, 2.46 Å apart.", "the parts' distances from each other": [3.03, 3.61, 2.46], "other atoms far off any site, with that distance": [["Si", 1.27], ["Si", 1.05], ["Si", 0.88], ["Si", 0.7], ["Si", 0.7]], "its vibrations' entropy over form 1's, in k": 2.4, "its share of these defects at 300 °C": 0.28}}, {"form": 3, "energy, eV": {"r²SCAN": 0.04, "PBEsol": 0.0, "RPBE": 0.0}, "in r²SCAN": {"parts": [{"part": "Si vacancy", "site's depth under the top": 0.0}, {"part": "Si adatom", "height over the top": -0.94, "straight beneath": "no atom", "neighbours": {"Pd": "1 at 2.46, 2 at 2.53, 1 at 2.54, 1 at 2.62", "Si": "1 at 2.51, 1 at 2.62"}}, {"part": "Pd adatom", "height over the top": 0.02, "straight beneath": "no atom", "neighbours": {"Si": "1 at 2.36, 1 at 2.38, 1 at 2.44, 1 at 2.46", "Pd": "1 at 2.73, 1 at 2.84"}}], "dumbbell": "Si and Pd share Si's site, 2.46 Å apart. Pd and Si share Si's site, 2.46 Å apart.", "the parts' distances from each other": [2.98, 3.57, 2.46], "other atoms far off any site, with that distance": [["Si", 1.4], ["Si", 1.22], ["Si", 1.1], ["Si", 1.04]], "its vibrations' entropy over form 1's, in k": 3.4, "its share of these defects at 300 °C": 0.62}}, {"form": 4, "energy, eV": {"r²SCAN": 0.09, "PBEsol": 0.33, "RPBE": 0.11}, "in r²SCAN": {"parts": [{"part": "Si vacancy", "site's depth under the top": 0.3}, {"part": "Si adatom", "height over the top": -0.27, "straight beneath": "no atom", "neighbours": {"Pd": "1 at 2.29, 1 at 2.42, 1 at 2.57", "Si": "1 at 2.34, 1 at 2.40"}}, {"part": "Pd adatom", "height over the top": 0.09, "straight beneath": "Si, 6.5 down", "neighbours": {"Si": "1 at 2.29, 1 at 2.31, 1 at 2.41", "Pd": "1 at 2.72, 1 at 2.90"}}], "the parts' distances from each other": [5.46, 6.68, 2.29], "other atoms far off any site, with that distance": [["Si", 1.64], ["Si", 1.36], ["Si", 1.11], ["Si", 0.64], ["Si", 0.61]], "its vibrations' entropy over form 1's, in k": 1.9, "its share of these defects at 300 °C": 0.04}}, {"form": 5, "energy, eV": {"r²SCAN": 0.14, "PBEsol": 0.28, "RPBE": 0.07}, "in r²SCAN": {"parts": [{"part": "Pd adatom", "height over the top": 0.14, "straight beneath": "no atom", "neighbours": {"Si": "1 at 2.35, 1 at 2.36, 1 at 2.37", "Pd": "1 at 2.76, 1 at 2.87"}}], "other atoms far off any site, with that distance": [["Si", 1.69], ["Si", 1.46], ["Si", 0.84]], "its vibrations' entropy over form 1's, in k": 1.5, "its share of these defects at 300 °C": 0.01}}, {"form": 6, "energy, eV": {"r²SCAN": 0.23, "PBEsol": 0.31, "RPBE": 0.16}, "in r²SCAN": {"parts": [{"part": "Pd adatom", "height over the top": 0.74, "straight beneath": "Pd, 5.7 down", "neighbours": {"Si": "2 at 2.32, 1 at 2.43, 1 at 2.65"}}], "dumbbell": "Pd and Si share Si's site, 2.32 Å apart.", "other atoms far off any site, with that distance": [["Si", 1.98], ["Si", 1.71], ["Si", 0.88]]}}, {"form": 7, "energy, eV": {"r²SCAN": 0.34, "PBEsol": 0.54, "RPBE": 0.21}, "in r²SCAN": {"parts": [{"part": "Pd adatom", "height over the top": 0.03, "straight beneath": "no atom", "neighbours": {"Si": "1 at 2.33, 1 at 2.37, 1 at 2.39, 1 at 2.70", "Pd": "1 at 2.77, 1 at 2.86"}}]}}, {"form": 8, "energy, eV": {"r²SCAN": 0.36, "PBEsol": 0.48, "RPBE": 0.31}, "in r²SCAN": {"parts": [{"part": "Pd adatom", "height over the top": -0.08, "straight beneath": "Si, 6.3 down", "neighbours": {"Si": "1 at 2.39, 1 at 2.45, 1 at 2.53", "Pd": "1 at 2.72, 1 at 2.77"}}], "dumbbell": "Pd and Si share Si's site, 2.39 Å apart. Pd and Si share Si's site, 3.40 Å apart.", "other atoms far off any site, with that distance": [["Si", 1.61], ["Si", 1.6], ["Si", 0.81]]}}, {"form": 9, "energy, eV": {"r²SCAN": 0.38, "PBEsol": 0.58, "RPBE": 0.23}, "in r²SCAN": {"parts": [{"part": "Pd adatom", "height over the top": 0.19, "straight beneath": "no atom", "neighbours": {"Si": "2 at 2.35, 1 at 2.37", "Pd": "1 at 2.81, 1 at 2.92"}}], "other atoms far off any site, with that distance": [["Si", 0.62]]}}, {"form": 10, "energy, eV": {"r²SCAN": 0.42, "PBEsol": 0.46, "RPBE": 0.3}, "in r²SCAN": {"parts": [{"part": "Pd adatom", "height over the top": -0.08, "straight beneath": "Si, 6.3 down", "neighbours": {"Si": "1 at 2.35, 1 at 2.41, 1 at 2.47, 1 at 2.49", "Pd": "1 at 2.76, 1 at 2.88"}}], "dumbbell": "Pd and Si share Si's site, 2.47 Å apart.", "other atoms far off any site, with that distance": [["Si", 1.48], ["Si", 1.17], ["Si", 0.76], ["Si", 0.68]]}}, {"form": 11, "energy, eV": {"r²SCAN": 0.47, "PBEsol": 0.64, "RPBE": 0.36}, "in r²SCAN": {"parts": [{"part": "Pd adatom", "height over the top": 0.3, "straight beneath": "no atom", "neighbours": {"Si": "2 at 2.32, 1 at 2.43", "Pd": "1 at 2.81"}}], "other atoms far off any site, with that distance": [["Si", 1.68], ["Si", 1.58], ["Si", 0.81]]}}, {"form": 12, "energy, eV": {"r²SCAN": 0.6, "PBEsol": 0.82, "RPBE": 0.49}, "in r²SCAN": {"parts": [{"part": "Pd adatom", "height over the top": -0.06, "straight beneath": "Si, 6.3 down", "neighbours": {"Si": "1 at 2.33, 1 at 2.43, 1 at 2.56", "Pd": "2 at 2.74"}}]}}, {"form": 13, "energy, eV": {"r²SCAN": 0.6, "PBEsol": 0.68, "RPBE": 0.52}, "in r²SCAN": {"parts": [{"part": "Pd on Si's site", "site's depth under the top": 0.3}, {"part": "Si adatom", "height over the top": 0.75, "straight beneath": "no atom", "neighbours": {"Si": "1 at 2.31, 1 at 2.39", "Pd": "1 at 2.65, 1 at 2.69"}}], "the parts' distances from each other, from an antisite's lattice site": [1.74], "other atoms far off any site, with that distance": [["Pd", 1.77], ["Pd", 1.06], ["Si", 0.73]]}}, {"form": 14, "energy, eV": {"r²SCAN": 0.68, "PBEsol": 0.56, "RPBE": 0.59}, "in r²SCAN": {"parts": [{"part": "Pd on Si's site", "site's depth under the top": 0.8}, {"part": "Si adatom", "height over the top": -0.3, "straight beneath": "no atom", "neighbours": {"Si": "1 at 2.35", "Pd": "1 at 2.36, 1 at 2.48, 1 at 2.70"}}], "the parts' distances from each other, from an antisite's lattice site": [2.23], "other atoms far off any site, with that distance": [["Si", 1.76], ["Si", 0.89], ["Si", 0.78]]}}, {"form": 15, "energy, eV": {"r²SCAN": 0.78, "PBEsol": 0.73, "RPBE": 0.59}, "in r²SCAN": {"parts": [{"part": "Pd on Si's site", "site's depth under the top": 0.8}, {"part": "Si adatom", "height over the top": -1.11, "straight beneath": "Si, 6.1 down", "neighbours": {"Si": "1 at 2.34, 1 at 2.42", "Pd": "1 at 2.37, 1 at 2.39, 1 at 2.43, 1 at 2.65, 1 at 2.73"}}], "the parts' distances from each other, from an antisite's lattice site": [1.9], "other atoms far off any site, with that distance": [["Si", 0.98], ["Si", 0.68]]}}, {"form": 16, "energy, eV": {"r²SCAN": 0.83, "PBEsol": 0.9, "RPBE": 0.68}, "in r²SCAN": {"parts": [{"part": "Pd adatom", "height over the top": -0.2, "straight beneath": "no atom", "neighbours": {"Si": "1 at 2.31, 1 at 2.41, 1 at 2.48", "Pd": "1 at 2.74, 1 at 2.79"}}]}}, {"form": 17, "energy, eV": {"r²SCAN": 0.86, "PBEsol": 0.99, "RPBE": 0.7}, "in r²SCAN": {"parts": [{"part": "Pd adatom", "height over the top": -0.08, "straight beneath": "Si, 6.3 down", "neighbours": {"Si": "1 at 2.28, 1 at 2.43, 1 at 2.49", "Pd": "1 at 2.75, 1 at 2.80"}}], "dumbbell": "Pd and Si share Si's site, 2.28 Å apart.", "other atoms far off any site, with that distance": [["Si", 1.63], ["Si", 0.76], ["Si", 0.66]]}}, {"form": 18, "energy, eV": {"r²SCAN": 0.9, "PBEsol": 1.06, "RPBE": 0.62}, "in r²SCAN": {"parts": [{"part": "Pd adatom", "height over the top": 0.76, "straight beneath": "no atom", "neighbours": {"Si": "2 at 2.31, 1 at 2.36"}}], "dumbbell": "Pd and Si share Si's site, 2.32 Å apart.", "other atoms far off any site, with that distance": [["Si", 1.61], ["Si", 0.81]]}}, {"form": 19, "energy, eV": {"r²SCAN": 0.91, "PBEsol": 1.05, "RPBE": 0.83}, "in r²SCAN": {"parts": [{"part": "Pd adatom", "height over the top": -0.67, "straight beneath": "no atom", "neighbours": {"Si": "1 at 2.26, 1 at 2.54, 1 at 2.71", "Pd": "1 at 2.78, 1 at 2.81, 1 at 2.83, 1 at 2.96"}}]}}, {"form": 20, "energy, eV": {"r²SCAN": 1.02, "PBEsol": 1.25, "RPBE": 0.86}, "in r²SCAN": {"parts": [{"part": "Pd adatom", "height over the top": 0.01, "straight beneath": "Si, 6.4 down", "neighbours": {"Si": "2 at 2.33, 1 at 2.47, 1 at 2.65", "Pd": "1 at 2.80, 1 at 2.89"}}], "other atoms far off any site, with that distance": [["Si", 0.84], ["Si", 0.82]]}}], "hops, with energies likewise": [{"hop": 1, "from form": 9, "to form": 7, "moves": ["Si goes 0.8 Å"], "saddle, eV": {"r²SCAN": 0.4, "PBEsol": 0.6, "RPBE": 0.24}}, {"hop": 2, "from form": 6, "to form": 8, "moves": ["Pd goes 2.18 Å"], "saddle, eV": {"r²SCAN": 0.62, "PBEsol": 0.67, "RPBE": 0.49}}, {"hop": 3, "from form": 9, "to form": 12, "moves": ["Pd goes 1.92 Å", "Si swings aside and back", "Si swings aside and back"], "saddle, eV": {"r²SCAN": 0.74, "PBEsol": 0.91, "RPBE": 0.61}, "note": "To within 0.15 Å, its saddle is also that of hop 4, and they share its rate in the diffusion."}, {"hop": 4, "from form": 7, "to form": 12, "moves": ["Pd goes 2.01 Å", "Si swings aside and back", "Si swings aside and back"], "saddle, eV": {"r²SCAN": 0.74, "PBEsol": 0.91, "RPBE": 0.61}, "note": "To within 0.15 Å, its saddle is also that of hop 3, and they share its rate in the diffusion."}, {"hop": 5, "from form": 8, "to form": 11, "moves": ["Pd goes 1.89 Å"], "saddle, eV": {"r²SCAN": 0.77, "PBEsol": 0.94, "RPBE": 0.65}}, {"hop": 6, "from form": 16, "to form": 10, "moves": ["Si goes 1.14 Å, from Si's site to off the sites", "Si goes 0.86 Å, from Si's site to off the sites"], "saddle, eV": {"r²SCAN": 0.84, "PBEsol": 0.87, "RPBE": 0.67}}, {"hop": 7, "from form": 14, "to form": 6, "moves": ["Pd goes 1.92 Å, from Si's site to off the sites", "Si goes 1.32 Å"], "saddle, eV": {"r²SCAN": 0.9, "PBEsol": 0.81, "RPBE": 0.74}}, {"hop": 8, "from form": 15, "to form": 14, "moves": ["Si goes 1.62 Å, from Si's site to off the sites"], "saddle, eV": {"r²SCAN": 0.92, "PBEsol": 0.84, "RPBE": 0.77}, "r²SCAN Vineyard prefactor from form 1, THz": 66.0}, {"hop": 9, "from form": 17, "to form": 8, "moves": ["Si goes 1.67 Å, from Si's site to off the sites"], "saddle, eV": {"r²SCAN": 0.96, "PBEsol": 0.98, "RPBE": 0.76}}, {"hop": 10, "from form": 18, "to form": 10, "moves": ["Pd goes 1.75 Å"], "saddle, eV": {"r²SCAN": 0.97, "PBEsol": 1.12, "RPBE": 0.7}, "r²SCAN Vineyard prefactor from form 1, THz": 31.0}, {"hop": 11, "from form": 12, "to form": 17, "moves": ["Si goes 1.63 Å, from Si's site to off the sites"], "saddle, eV": {"r²SCAN": 0.98, "PBEsol": 1.08, "RPBE": 0.8}, "r²SCAN Vineyard prefactor from form 1, THz": 51.0}, {"hop": 12, "from form": 13, "to form": 9, "moves": ["Pd goes 1.8 Å, from off the sites to Pd's site", "Pd goes 1.51 Å", "Si goes 1.29 Å, from off the sites to Si's site"], "saddle, eV": {"r²SCAN": 0.99, "PBEsol": 1.11, "RPBE": 0.88}, "r²SCAN Vineyard prefactor from form 1, THz": 31.0}, {"hop": 13, "from form": 12, "to form": 10, "moves": ["Pd goes 3.23 Å", "Si goes 1.44 Å, from Si's site to off the sites", "Si goes 1.15 Å, from Si's site to off the sites"], "saddle, eV": {"r²SCAN": 1.03, "PBEsol": 1.15, "RPBE": 0.92}, "r²SCAN Vineyard prefactor from form 1, THz": 28.0, "note": "To within 0.15 Å, its saddle is also that of hop 14, and they share its rate in the diffusion."}, {"hop": 14, "from form": 19, "to form": 12, "moves": ["Pd goes 1.86 Å"], "saddle, eV": {"r²SCAN": 1.03, "PBEsol": 1.15, "RPBE": 0.92}, "r²SCAN Vineyard prefactor from form 1, THz": 28.0, "note": "To within 0.15 Å, its saddle is also that of hop 13, and they share its rate in the diffusion."}, {"hop": 15, "from form": 20, "to form": 10, "moves": ["Si goes 1.63 Å, from Si's site to off the sites"], "saddle, eV": {"r²SCAN": 1.06, "PBEsol": 1.18, "RPBE": 0.9}}, {"hop": 16, "from form": 11, "to form": 9, "moves": ["Si goes 1.95 Å, from off the sites to Si's site", "Si goes 1.69 Å, from off the sites to Si's site", "Pd swings aside and back"], "saddle, eV": {"r²SCAN": 1.04, "PBEsol": 1.28, "RPBE": 0.96}, "r²SCAN Vineyard prefactor from form 1, THz": 110.0}, {"hop": 17, "from form": 13, "to form": 19, "moves": ["Pd goes 1.94 Å, from off the sites to Pd's site", "Si goes 1.66 Å, from off the sites to Si's site", "Pd goes 1.23 Å"], "saddle, eV": {"r²SCAN": 1.09, "PBEsol": 1.2, "RPBE": 0.99}, "r²SCAN Vineyard prefactor from form 1, THz": 17.0, "note": "To within 0.15 Å, its saddle is also that of hop 18, and they share its rate in the diffusion."}, {"hop": 18, "from form": 13, "to form": 16, "moves": ["Pd goes 2.1 Å", "Pd goes 2.01 Å, from off the sites to Pd's site", "Si goes 1.75 Å, from off the sites to Si's site"], "saddle, eV": {"r²SCAN": 1.09, "PBEsol": 1.2, "RPBE": 0.99}, "r²SCAN Vineyard prefactor from form 1, THz": 17.0, "note": "To within 0.15 Å, its saddle is also that of hop 17, and they share its rate in the diffusion."}, {"hop": 19, "from form": 15, "to form": 18, "moves": ["Pd goes 1.6 Å, from Si's site to off the sites", "Si goes 1.15 Å"], "saddle, eV": {"r²SCAN": 1.11, "PBEsol": 1.13, "RPBE": 0.85}, "r²SCAN Vineyard prefactor from form 1, THz": 24.0}, {"hop": 20, "from form": 18, "to form": 8, "moves": ["Pd goes 2.16 Å", "Si goes 1.87 Å, from Si's site to off the sites"], "saddle, eV": {"r²SCAN": 1.24, "PBEsol": 1.21, "RPBE": 0.99}, "r²SCAN Vineyard prefactor from form 1, THz": 210.0}], "directions": {"along [010]": {"the hops in one period of r²SCAN's route, each in some orientation and sense": [19, 10, 13, 11, 9, 2, 7, 8], "limiting hop": {"r²SCAN": 19, "PBEsol": 13, "RPBE": 13}, "migration barrier, eV": {"r²SCAN": 1.11, "PBEsol": 1.15, "RPBE": 0.92, "spread": "0.23 eV, or 22% of their mean size"}, "form 1 isn't on this route, whose barrier from its own lowest form is, in eV": {"r²SCAN": 0.88, "PBEsol": 0.83, "RPBE": 0.76}, "activation energy, with its formation, eV": {"r²SCAN": 1.32, "RPBE": 1.1, "spread": "0.23 eV, or 19% of their mean size"}, "log10 of δD, in cm³/s": {"100 °C": {"r²SCAN": -26.7, "RPBE": -23.6, "spread": 3.1}, "300 °C": {"r²SCAN": -20.4, "RPBE": -18.5, "spread": 1.9}, "400 °C": {"r²SCAN": -18.6, "RPBE": -17.1, "spread": 1.5}}, "limiting saddle, in r²SCAN": {"moving atoms": [{"element": "Pd", "off the straight line": 0.33, "neighbours": {"Si": "1 at 2.28, 2 at 2.40", "Pd": "2 at 2.90"}, "Bader charge": -0.57}, {"element": "Si", "off the straight line": 0.16, "neighbours": {"Pd": "1 at 2.28, 1 at 2.38, 1 at 2.44", "Si": "1 at 2.34"}, "Bader charge": 0.54}], "structure": {"elements, in order": "Si48Pd48Si64Pd49", "positions": [[14.6627, -6.5655, 6.5], [18.1128, -6.5655, 6.5], [14.6627, -9.3571, 8.6793], [4.3126, 1.8093, 8.6793], [16.3877, -7.3925, 9.5653], [6.0376, 3.7739, 9.5653], [7.7626, -0.9823, 6.5], [11.2127, -0.9823, 6.5], [7.7626, -3.7739, 8.6793], [11.2127, -3.7739, 8.6793], [9.4876, -1.8093, 9.5653], [12.9377, -1.8093, 9.5653], [7.7626, 4.6009, 6.5], [11.2127, 4.6009, 6.5], [7.7626, 1.8093, 8.6793], [11.2127, 1.8093, 8.6793], [9.4876, 3.7739, 9.5653], [12.9377, 3.7739, 9.5653], [21.5627, -0.9823, 6.5], [25.0128, -0.9823, 6.5], [21.5627, -3.7739, 8.6793], [11.2127, 7.3925, 8.6793], [23.2877, -1.8093, 9.5653], [12.9377, 9.3571, 9.5653], [14.6627, -0.9823, 6.5], [18.1128, -0.9823, 6.5], [14.6627, -3.7739, 8.6793], [18.1128, -3.7739, 8.6793], [16.3877, -1.8093, 9.5653], [19.8378, -1.8093, 9.5653], [14.6627, 4.6009, 6.5], [18.1128, 4.6009, 6.5], [14.6627, 1.8093, 8.6793], [18.1128, 1.8093, 8.6793], [16.3877, 3.7739, 9.5653], [19.8378, 3.7739, 9.5653], [14.6627, 10.1841, 6.5], [4.3126, -0.9823, 6.5], [14.6627, 7.3925, 8.6793], [18.1128, 7.3925, 8.6793], [2.5875, -1.8093, 9.5653], [6.0376, -1.8093, 9.5653], [21.5627, 4.6009, 6.5], [11.2127, -6.5655, 6.5], [21.5627, 1.8093, 8.6793], [25.0128, 1.8093, 8.6793], [9.4876, -7.3925, 9.5653], [12.9377, -7.3925, 9.5653], [16.3877, -8.3583, 7.2284], [6.0376, 2.8081, 7.2284], [2.5875, 0.0165, 7.9509], [6.0376, 0.0165, 7.9509], [0.8625, -0.0165, 10.2937], [4.3126, -0.0165, 10.2937], [9.4876, -2.7751, 7.2284], [12.9377, -2.7751, 7.2284], [9.4876, -5.5667, 7.9509], [12.9377, -5.5667, 7.9509], [7.7626, -5.5997, 10.2937], [11.2127, -5.5997, 10.2937], [9.4876, 2.8081, 7.2284], [12.9377, 2.8081, 7.2284], [9.4876, 0.0165, 7.9509], [12.9377, 0.0165, 7.9509], [7.7626, -0.0165, 10.2937], [11.2127, -0.0165, 10.2937], [23.2877, -2.7751, 7.2284], [12.9377, 8.3913, 7.2284], [9.4876, 5.5997, 7.9509], [12.9377, 5.5997, 7.9509], [7.7626, 5.5667, 10.2937], [11.2127, 5.5667, 10.2937], [16.3877, -2.7751, 7.2284], [19.8378, -2.7751, 7.2284], [16.3877, -5.5667, 7.9509], [19.8378, -5.5667, 7.9509], [14.6627, -5.5997, 10.2937], [18.1128, -5.5997, 10.2937], [16.3877, 2.8081, 7.2284], [19.8378, 2.8081, 7.2284], [16.3877, 0.0165, 7.9509], [19.8378, 0.0165, 7.9509], [14.6627, -0.0165, 10.2937], [18.1128, -0.0165, 10.2937], [16.3877, 8.3913, 7.2284], [6.0376, -2.7751, 7.2284], [16.3877, 5.5997, 7.9509], [19.8378, 5.5997, 7.9509], [14.6627, 5.5667, 10.2937], [18.1128, 5.5667, 10.2937], [23.2877, 2.8081, 7.2284], [12.9377, -8.3583, 7.2284], [23.2877, 0.0165, 7.9509], [26.7378, 0.0165, 7.9509], [21.5627, -0.0165, 10.2937], [25.0128, -0.0165, 10.2937], [2.5705, 0.9967, 11.7891], [6.0341, 0.9459, 11.7458], [14.7093, -6.5025, 12.6882], [18.1317, -6.7218, 12.6712], [1.0201, 0.1745, 15.6256], [4.2715, 1.8562, 14.6881], [14.4989, -7.5786, 15.095], [6.2039, 1.7748, 15.9678], [9.4765, -4.5781, 11.7908], [12.9347, -4.6107, 11.7479], [7.8121, -0.9325, 12.6922], [11.254, -1.1093, 12.6901], [7.9158, -5.4229, 15.6265], [11.1739, -3.7222, 14.7219], [7.6091, -2.0028, 15.0927], [13.1927, -3.6722, 15.8418], [9.4663, 0.977, 11.7942], [12.9432, 0.9771, 11.7553], [7.7898, 4.675, 12.6847], [11.1845, 4.0303, 13.0471], [7.9103, 0.1845, 15.6313], [11.1601, 1.9116, 14.6788], [7.4705, 3.5766, 15.1657], [9.4663, 6.5794, 11.7636], [12.9388, 6.5545, 11.7226], [21.593, -0.8969, 12.6802], [25.0283, -1.1059, 12.6586], [7.9327, 5.7563, 15.6066], [11.0794, 7.4855, 14.6376], [21.3912, -2.0161, 15.1148], [12.9948, 7.5362, 15.932], [16.3644, -4.5829, 11.7994], [19.8391, -4.6433, 11.7472], [14.7027, -0.9372, 12.6476], [18.1833, -1.1821, 12.6621], [14.8065, -5.3748, 15.5929], [18.0924, -3.7195, 14.6838], [14.4953, -1.8189, 15.1027], [20.0553, -3.7792, 15.9347], [16.399, 0.9682, 11.7284], [19.8413, 0.9569, 11.7442], [14.6586, 4.6733, 12.7434], [18.125, 4.4767, 12.6704], [18.1307, 1.849, 14.6634], [20.069, 1.8099, 15.9558], [16.3674, 6.5587, 11.812], [6.0326, -4.6291, 11.7483], [14.718, 10.233, 12.6886], [4.3358, -1.122, 12.6547], [14.59, 5.8963, 15.4197], [18.0872, 7.3836, 14.7079], [14.5091, 9.1482, 15.0835], [6.2708, -3.7617, 15.9179], [23.2747, 1.0019, 11.7891], [12.9361, -10.2024, 11.7433], [21.6231, 4.6647, 12.6897], [11.228, -6.6971, 12.6594], [21.7198, 0.1659, 15.6354], [24.9787, 1.8608, 14.7059], [21.4096, 3.5554, 15.1109], [13.1563, -9.3421, 15.9185], [14.8814, 1.4113, 14.727], [12.9806, 2.167, 16.1422], [14.2666, 0.0605, 16.527], [14.6878, -8.3997, 10.9915], [4.2893, 2.7432, 11.014], [16.2549, -8.2938, 13.4435], [6.1325, 2.8024, 13.2898], [2.826, 0.0727, 14.0319], [5.9282, 0.0242, 14.0132], [7.788, -2.8151, 10.9966], [11.1947, -2.8274, 11.0186], [9.3722, -2.7033, 13.4488], [13.0176, -2.7485, 13.2951], [9.7277, -5.4927, 14.0444], [12.8221, -5.5436, 14.0088], [7.7704, 2.7638, 10.9761], [11.1925, 2.762, 11.0175], [9.1719, 2.8032, 13.4925], [13.2299, 2.7624, 13.3554], [9.7443, 0.0814, 14.0606], [12.8578, 0.0629, 14.0925], [21.5892, -2.8101, 10.9805], [11.1822, 8.324, 11.0204], [23.1039, -2.6894, 13.4186], [13.0106, 8.4178, 13.2911], [9.7216, 5.6464, 13.9788], [12.6436, 5.6529, 13.9636], [14.6833, -2.8208, 10.9921], [18.0993, -2.8561, 11.0043], [16.2485, -2.7114, 13.4561], [19.9567, -2.7899, 13.2889], [16.6369, -5.4974, 14.046], [19.7132, -5.5646, 14.0272], [14.6841, 2.7815, 10.9595], [18.1083, 2.759, 11.0029], [16.33, 2.7993, 13.3217], [19.9528, 2.8132, 13.2832], [16.6735, 0.0174, 14.0054], [19.7273, 0.0198, 14.0169], [14.6926, 8.3495, 11.001], [4.2789, -2.8456, 11.017], [16.2771, 8.4266, 13.4605], [6.1042, -2.7812, 13.2978], [16.5455, 5.6358, 14.0849], [19.7308, 5.598, 14.0103], [21.6, 2.7709, 10.9869], [11.1854, -8.4199, 11.0146], [23.1666, 2.8783, 13.4473], [13.0175, -8.3447, 13.2915], [23.5199, 0.0911, 14.0371], [26.635, 0.0453, 14.0093], [14.8009, 3.6325, 15.6355]]}}}, "across [010]": {"the hops in one period of r²SCAN's route, each in some orientation and sense": [18, 6, 13, 3, 12], "limiting hop": {"r²SCAN": 18, "PBEsol": 18, "RPBE": 18}, "migration barrier, eV": {"r²SCAN": 1.09, "PBEsol": 1.2, "RPBE": 0.99, "spread": "0.20 eV, or 18% of their mean size"}, "form 1 isn't on this route, whose barrier from its own lowest form is, in eV": {"r²SCAN": 0.71, "PBEsol": 0.73, "RPBE": 0.77}, "activation energy, with its formation, eV": {"r²SCAN": 1.3, "RPBE": 1.17, "spread": "0.13 eV, or 10% of their mean size"}, "log10 of δD, in cm³/s": {"100 °C": {"r²SCAN": -26.8, "RPBE": -25.0, "spread": 1.8}, "300 °C": {"r²SCAN": -20.7, "RPBE": -19.5, "spread": 1.2}, "400 °C": {"r²SCAN": -19.0, "RPBE": -18.0, "spread": 1.0}}, "limiting saddle, in r²SCAN": {"moving atoms": [{"element": "Pd", "off the straight line": 0.17, "neighbours": {"Si": "1 at 2.36, 1 at 2.42, 1 at 2.84, 1 at 2.94", "Pd": "1 at 2.68, 1 at 2.71, 1 at 2.85"}, "Bader charge": -0.35}, {"element": "Pd", "off the straight line": 0.4, "neighbours": {"Si": "1 at 2.40, 1 at 2.48, 1 at 2.50, 1 at 2.58, 1 at 2.62, 1 at 3.03", "Pd": "1 at 2.71, 1 at 2.74, 1 at 2.84"}, "Bader charge": -0.53}, {"element": "Si", "off the straight line": 0.44, "neighbours": {"Si": "1 at 2.30, 1 at 2.35", "Pd": "1 at 2.50, 1 at 2.78"}, "Bader charge": 0.18}], "structure": {"elements, in order": "Si48Pd48Si64Pd49", "positions": [[14.6627, -6.5655, 6.5], [18.1128, -6.5655, 6.5], [14.6627, -9.3571, 8.6793], [4.3126, 1.8093, 8.6793], [16.3877, -7.3925, 9.5653], [6.0376, 3.7739, 9.5653], [7.7626, -0.9823, 6.5], [11.2127, -0.9823, 6.5], [7.7626, -3.7739, 8.6793], [11.2127, -3.7739, 8.6793], [9.4876, -1.8093, 9.5653], [12.9377, -1.8093, 9.5653], [7.7626, 4.6009, 6.5], [11.2127, 4.6009, 6.5], [7.7626, 1.8093, 8.6793], [11.2127, 1.8093, 8.6793], [9.4876, 3.7739, 9.5653], [12.9377, 3.7739, 9.5653], [21.5627, -0.9823, 6.5], [25.0128, -0.9823, 6.5], [21.5627, -3.7739, 8.6793], [11.2127, 7.3925, 8.6793], [23.2877, -1.8093, 9.5653], [12.9377, 9.3571, 9.5653], [14.6627, -0.9823, 6.5], [18.1128, -0.9823, 6.5], [14.6627, -3.7739, 8.6793], [18.1128, -3.7739, 8.6793], [16.3877, -1.8093, 9.5653], [19.8378, -1.8093, 9.5653], [14.6627, 4.6009, 6.5], [18.1128, 4.6009, 6.5], [14.6627, 1.8093, 8.6793], [18.1128, 1.8093, 8.6793], [16.3877, 3.7739, 9.5653], [19.8378, 3.7739, 9.5653], [14.6627, 10.1841, 6.5], [4.3126, -0.9823, 6.5], [14.6627, 7.3925, 8.6793], [18.1128, 7.3925, 8.6793], [2.5875, -1.8093, 9.5653], [6.0376, -1.8093, 9.5653], [21.5627, 4.6009, 6.5], [11.2127, -6.5655, 6.5], [21.5627, 1.8093, 8.6793], [25.0128, 1.8093, 8.6793], [9.4876, -7.3925, 9.5653], [12.9377, -7.3925, 9.5653], [16.3877, -8.3583, 7.2284], [6.0376, 2.8081, 7.2284], [2.5875, 0.0165, 7.9509], [6.0376, 0.0165, 7.9509], [0.8625, -0.0165, 10.2937], [4.3126, -0.0165, 10.2937], [9.4876, -2.7751, 7.2284], [12.9377, -2.7751, 7.2284], [9.4876, -5.5667, 7.9509], [12.9377, -5.5667, 7.9509], [7.7626, -5.5997, 10.2937], [11.2127, -5.5997, 10.2937], [9.4876, 2.8081, 7.2284], [12.9377, 2.8081, 7.2284], [9.4876, 0.0165, 7.9509], [12.9377, 0.0165, 7.9509], [7.7626, -0.0165, 10.2937], [11.2127, -0.0165, 10.2937], [23.2877, -2.7751, 7.2284], [12.9377, 8.3913, 7.2284], [9.4876, 5.5997, 7.9509], [12.9377, 5.5997, 7.9509], [7.7626, 5.5667, 10.2937], [11.2127, 5.5667, 10.2937], [16.3877, -2.7751, 7.2284], [19.8378, -2.7751, 7.2284], [16.3877, -5.5667, 7.9509], [19.8378, -5.5667, 7.9509], [14.6627, -5.5997, 10.2937], [18.1128, -5.5997, 10.2937], [16.3877, 2.8081, 7.2284], [19.8378, 2.8081, 7.2284], [16.3877, 0.0165, 7.9509], [19.8378, 0.0165, 7.9509], [14.6627, -0.0165, 10.2937], [18.1128, -0.0165, 10.2937], [16.3877, 8.3913, 7.2284], [6.0376, -2.7751, 7.2284], [16.3877, 5.5997, 7.9509], [19.8378, 5.5997, 7.9509], [14.6627, 5.5667, 10.2937], [18.1128, 5.5667, 10.2937], [23.2877, 2.8081, 7.2284], [12.9377, -8.3583, 7.2284], [23.2877, 0.0165, 7.9509], [26.7378, 0.0165, 7.9509], [21.5627, -0.0165, 10.2937], [25.0128, -0.0165, 10.2937], [2.5792, 0.9613, 11.8756], [6.0291, 0.9595, 11.7618], [14.7376, -6.5602, 12.7296], [18.147, -6.6268, 12.567], [0.709, -0.0183, 16.4173], [4.1583, 1.3461, 14.8095], [14.6467, -7.8739, 15.0358], [6.1977, 1.702, 15.9168], [9.4749, -4.5823, 11.789], [12.9467, -4.6325, 11.7486], [7.8758, -0.9491, 12.6683], [11.2443, -1.0995, 12.6342], [7.9385, -5.4852, 15.6238], [11.2025, -3.7678, 14.756], [7.6577, -2.051, 15.0398], [13.211, -3.8967, 15.9232], [9.469, 1.006, 11.7973], [12.9435, 0.9596, 11.7502], [7.8067, 4.6109, 12.7374], [11.2355, 4.4696, 12.6443], [7.9422, 0.1299, 15.6408], [11.2066, 1.8511, 14.7421], [7.5304, 3.4346, 15.0447], [13.1982, 1.7872, 15.9313], [9.4775, 6.5833, 11.8013], [12.9343, 6.5511, 11.7412], [21.6119, -0.9418, 12.6925], [25.1171, -1.093, 12.7349], [7.9075, 5.6202, 15.5807], [11.2241, 7.4366, 14.7104], [21.4427, -2.0828, 15.091], [13.2589, 7.5012, 15.8338], [16.3687, -4.5678, 11.7782], [19.8486, -4.6201, 11.7443], [14.7137, -0.938, 12.7095], [18.1533, -1.0909, 12.6381], [14.8095, -5.623, 15.4842], [18.1017, -3.7294, 14.7383], [14.5497, -2.1303, 15.0889], [20.096, -3.8344, 15.9139], [16.3742, 0.9925, 11.7911], [19.8396, 0.9575, 11.7459], [14.7336, 4.6455, 12.704], [18.1601, 4.4678, 12.6361], [14.8049, 0.0804, 15.585], [18.0938, 1.8348, 14.7279], [14.555, 3.5331, 15.0941], [20.07, 1.7661, 15.9469], [16.3863, 6.5221, 11.7679], [6.0326, -4.6076, 11.7613], [14.6826, 10.2159, 12.5717], [4.1636, -1.0534, 12.7489], [14.8134, 5.7583, 15.5335], [18.0621, 7.4058, 14.8349], [14.7149, 9.2968, 15.0742], [6.34, -3.796, 15.935], [23.2775, 0.9817, 11.7961], [12.9261, -10.1916, 11.7488], [21.5996, 4.6635, 12.7068], [11.2048, -6.6815, 12.6123], [21.709, 0.0988, 15.6527], [24.9652, 1.8386, 14.7029], [21.4199, 3.4993, 15.098], [13.0981, -9.3642, 15.9319], [14.7006, -8.395, 10.9947], [4.2897, 2.7342, 10.9739], [16.4914, -8.2748, 13.4282], [5.8478, 2.7613, 13.3572], [6.0186, -0.0429, 13.9712], [7.7833, -2.8124, 11.0081], [11.2043, -2.844, 11.0075], [9.4467, -2.7134, 13.4348], [12.9974, -2.7772, 13.3077], [9.7313, -5.5051, 14.0362], [12.8003, -5.581, 13.9899], [7.746, 2.7714, 11.0378], [11.2012, 2.7384, 11.0123], [9.4104, 2.8629, 13.451], [13.0214, 2.817, 13.3025], [9.7625, 0.0866, 14.0567], [12.8246, 0.0263, 14.0109], [21.595, -2.818, 11.0011], [11.201, 8.3507, 11.0347], [23.2138, -2.7094, 13.4504], [13.0932, 8.3948, 13.3111], [9.7548, 5.6651, 14.0482], [12.8293, 5.6168, 13.9922], [14.6877, -2.8124, 11.0027], [18.0944, -2.8343, 11.0094], [16.3212, -2.7039, 13.4359], [19.9118, -2.7717, 13.2986], [16.6625, -5.4798, 14.0109], [19.7195, -5.5687, 14.0005], [14.693, 2.7684, 10.9957], [18.0892, 2.7387, 11.0054], [16.3061, 2.8643, 13.4378], [19.9091, 2.8157, 13.2949], [16.636, 0.079, 14.0374], [19.7455, 0.0251, 14.0118], [14.6603, 8.3372, 10.9472], [4.2934, -2.8109, 11.0174], [16.1847, 8.377, 13.2889], [6.0367, -2.7766, 13.3074], [16.6808, 5.648, 14.0612], [19.7212, 5.6111, 14.035], [21.5898, 2.7732, 10.9925], [11.1609, -8.4282, 10.9982], [23.1737, 2.8695, 13.4226], [12.958, -8.3438, 13.271], [23.5022, 0.0782, 14.0326], [26.8064, 0.0354, 14.08], [3.8258, -1.4608, 15.1148], [2.0151, 0.3898, 14.3273]]}}}}, "in a cell of 104 sites, which isn't used": {"effective formation energy, eV": {"r²SCAN": 0.29, "PBEsol": 0.18, "RPBE": 0.19}, "migration barrier, eV": {"along [010]": {"r²SCAN": 1.19, "PBEsol": 1.07, "RPBE": 1.0}, "across [010]": {"r²SCAN": 0.96, "PBEsol": 1.05, "RPBE": 0.92}}}, "in a cell of 156 sites, which isn't used": {"effective formation energy, eV": {"r²SCAN": 0.25, "PBEsol": 0.17, "RPBE": 0.24}, "migration barrier, eV": {"along [010]": {"r²SCAN": 1.06, "PBEsol": 1.06, "RPBE": 0.92}, "across [010]": {"r²SCAN": 1.02, "PBEsol": 1.03, "RPBE": 0.89}}}, "for reference, copper's adatom on (111), calculated alike": {"migration barrier, eV": {"r²SCAN": 0.05, "PBEsol": 0.05, "RPBE": 0.05}, "activation energy, with its formation, eV": {"r²SCAN": 0.94, "PBEsol": 0.99, "RPBE": 0.75}}, "doubts": ["No wider cell was run, for its cost.", "Some of these results are doubtful; see the notes after them."], "notes_on_the_results": {"doubts": ["The potential's search left paths untried or unsettled that might be lower.", "On the potential it also had a lower form that was too wide, deep or tangled to be followed.", "Its lowest form, or one on its route, disturbs atoms half a cell apart, and so feels its own image. A larger cell could change its energies by more than in our tests. ", "In r²SCAN the Si adatom on (001) forms for under 0.15 eV, so in equilibrium this face wouldn't stay in this form.", "In r²SCAN the Si vacancy on (001) forms for under 0.15 eV, so in equilibrium this face wouldn't stay in this form."]}, "run_times": ["r²SCAN relaxation of the crystal, and its stresses in each functional, in the DFT code (8 atoms): 150 s on 16 vCPUs (AMD EPYC).", "r²SCAN relaxation of the clean face in the DFT code (26 atoms): 16 s on 16 vCPUs (AMD EPYC).", "r²SCAN relaxation, 74 runs (104 to 209 atoms): 10 to 30 s each on one H100.", "r²SCAN single point, with a search for lower electronic states, in the DFT code, 111 runs (104 to 209 atoms): 24 to 138 s each on one H100.", "PBEsol single point, with a search for lower electronic states, in the DFT code, 111 runs (104 to 209 atoms): 15 to 44 s each on one H100.", "RPBE single point, with a search for lower electronic states, in the DFT code, 111 runs (104 to 209 atoms): 16 to 51 s each on one H100.", "r²SCAN vibrations in the DFT code, 3 runs (104 to 208 atoms): 106 to 416 s each on one H100.", "search for forms and paths on a learned potential, 3 runs (105 to 209 atoms): 5,361 to 20,626 s each on 16 vCPUs (AMD EPYC, AMD EPYC 9755, Intel Xeon 6975P-C).", "r²SCAN single points on proposed structures in the DFT code, 32 runs (105 to 209 atoms): 8 to 28 s each on one H100.", "r²SCAN climbing-image elastic band in the DFT code, 79 runs (105 to 209 atoms): 23 to 168 s each on one H100.", "r²SCAN vibrations, for some of the atoms, in the DFT code, 74 runs (105 to 209 atoms): 97 to 464 s each on one H100.", "search for forms and paths on a learned potential (209 atoms): 10,861 s on 32 vCPUs (AMD EPYC 9755)."]}